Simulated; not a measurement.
{"formula": "YTiGe", "space_group": "P4/nmm", "property": "electric field gradients and quadrupole couplings", "method": {"name": "r²SCAN", "program": "dft", "known_error": "In our tests on 74 crystals, none a known magnet or with a U, 83 quadrupole couplings lay typically 10% from the measured ones, but small ones can be far off, and in four salts with nearly degenerate d orbitals Fe's Mössbauer splittings were mostly 1.6 to 3 times too large."}, "notes": ["The gradients are for atoms at rest. Vzz is the tensor's principal value of largest size. A coupling is the size of eQVzz/h, for the isotope's tabulated quadrupole moment Q (Stone, IAEA, INDC(NDS)-0833, 2021).", "The gradients are those of the magnetic state, whose order, uneven filling of the orbitals or slight distortion can give a site a gradient or an asymmetry that the structure's symmetry forbids. Where it makes a site's atoms differ, the largest is given. An NQR line leaves out the hyperfine field of that order, which would split it.", "The remaining notes are on the crystal's structure and ground state.", "r²SCAN can give a metal moments that are too large, or that the real one lacks, and can choose the wrong order."], "caution": "Some of these results are doubtful; see the notes after them.", "values": {"sites": {"Y": {"Vzz_1e21_V_per_m2": -2.84, "asymmetry": 0.0}, "Ti": {"Vzz_1e21_V_per_m2": -0.38, "asymmetry": 0.0, "Vzz_axis": "along c", "isotope": "49Ti", "quadrupole_coupling_size_MHz": 2.29, "highest_NQR_line_MHz": 0.491}, "Ge": {"Vzz_1e21_V_per_m2": 1.68, "asymmetry": 0.0, "isotope": "73Ge", "quadrupole_coupling_size_MHz": 7.97, "highest_NQR_line_MHz": 1.33}}}, "structure": {"origin_choice": 2, "cell": {"a": 4.044, "c": 7.738}, "sites": [["Y", "2c", 0.25, 0.25, 0.3481], ["Ti", "2a", 0.75, 0.25, 0], ["Ge", "2c", 0.25, 0.25, 0.7593]], "relaxed_in": "r²SCAN", "starting_structure": "a measured one from the Crystallography Open Database"}, "ground_state": {"method": "r²SCAN", "program": "dft", "energy_above_hull_meV_per_atom": 0, "magnetic_order": "ferromagnetic"}, "notes_on_the_results": {"notes": ["At Y and Ge, a coarser mesh of k-points may change the gradient by up to a quarter, or by 0.04 × 10²¹ V/m² where it is small."]}, "run_times": {"this_property": ["r²SCAN single point with electric field gradients, 2 runs (6 atoms, spin-polarised): 24 s (3,150 k-points) and 24 s (1,440 k-points) on 16 vCPUs."]}}